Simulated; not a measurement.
{"formula": "La6MgGe2Se14", "space_group": "P3", "property": "large polarons", "method": {"name": "r²SCAN+rVV10, by Fröhlich's model and Feynman's solution of it, from the band masses, the Born charges and the vibrations at Γ, with the response to a field in r²SCAN", "program": "dft", "known_error": "In our tests on six simple semiconductors and halides, the electrons' coupling lay within 20% of the value that follows from measurements in five (listed by Devreese, arXiv:cond-mat/0004497) and was half of it in CuCl (whose measured phonon we took from memory), and holes, edges of d or f bands and compounds of Pb, Bi or Po weren't tested."}, "notes": ["Spin–orbit coupling is left out. Where an edge is made of the levels of Se, other than s levels, it can change that carrier's mass severalfold, and the other values change with the mass.", "Masses are in electron masses, at the polar phonons' energy from each band edge, and α is the Fröhlich coupling. The model leaves out short-range forces, which can trap a carrier whatever its α.", "Here k is in the reciprocal vectors of the cell that is given.", "The remaining notes are on the crystal's structure and ground state.", "The gap in r²SCAN+rVV10 is typically 20 to 30% too narrow, by our tests."], "structure": {"cell": {"a": 10.759, "c": 6.089}, "sites": [["La", "3d", 0.1294, 0.3574, 0], ["La", "3d", 0.3571, 0.2267, 0.4944], ["Mg", "1a", 0, 0, 0.7634], ["Ge", "1b", "1/3", "2/3", 0.4156], ["Ge", "1c", "2/3", "1/3", 0.9076], ["Se", "1b", "1/3", "2/3", 0.7956], ["Se", "1c", "2/3", "1/3", 0.2884], ["Se", "3d", 0.0915, 0.2482, 0.524], ["Se", "3d", 0.1016, 0.5823, 0.2638], ["Se", "3d", 0.2481, 0.159, 0.0045], ["Se", "3d", 0.5199, 0.1012, 0.758]], "relaxed_in": "r²SCAN+rVV10", "starting_structure": "a guess, made by putting other elements into another crystal's structure, and relaxing or resizing it with learned potentials"}, "values": {"electron_frohlich_coupling": 1.52, "electron_polaron_binding_meV": 37, "electron_polaron_mass_m_e": 1.0, "hole_frohlich_coupling": 1.25, "hole_polaron_binding_meV": 31, "hole_polaron_mass_m_e": 0.62, "mean_longitudinal_polar_phonon_meV": 24}, "ground_state": {"method": "r²SCAN+rVV10", "program": "dft", "energy_above_hull_meV_per_atom": 0, "magnetic_order": "none"}, "notes_on_the_results": {"notes": ["ε∞ is 7.61 and ε₀ is 16.3, and 1/ε∞ − 1/ε₀, as a mean over directions, is 0.0698. The longitudinal polar modes that screen most lie between 15 and 34 meV.", "Electrons, at a point near k = (0, 0, 0.36): the conductivity mass is 0.74, and α uses ⟨√m⟩² = 0.82. Summed over the polar modes, α is 1.52, and with a mean phonon of 24 meV the length √(ħ/2mω) is 13.9 Å. The polaron is bound by 37.2 meV, and its mass is 1.0. With the band's anisotropy, the coupling is taken to add to the polaron's mass as α = 1.77 would in a round band. By direction and band, the masses run from about 0.40 to 1.3 or more, so one mass stands for them only roughly.", "Holes, at Γ: the conductivity mass is 0.45, and α uses ⟨√m⟩² = 0.57. Summed over the polar modes, α is 1.25, and with a mean phonon of 24 meV the length √(ħ/2mω) is 16.7 Å. The polaron is bound by 30.7 meV, and its mass is 0.62. With the band's anisotropy, the coupling is taken to add to the polaron's mass as α = 1.73 would in a round band. By direction and band, the masses run from about 0.19 to 1.1 or more, so one mass stands for them only roughly."]}, "run_times": {"this_property": ["r²SCAN+rVV10 finite-difference Γ-point phonons with their ground state (23 atoms, 36 k-points): 11 min on 16 vCPUs (Intel Xeon).", "r²SCAN DFPT permittivity and Born charges with their ground state (23 atoms, 36 k-points, further k-points of its own for the field's response): 65 s on 16 vCPUs (Intel Xeon).", "r²SCAN+rVV10 single point with band energies, 2 runs (23 atoms, 18 k-points): 90 s (bands at 77 k-points) and 2.9 min (bands at 134 k-points) on 16 vCPUs (Intel Xeon).", "r²SCAN+rVV10 single point with band energies (23 atoms, 18 k-points, bands at 1 k-point): 34 s on 4 vCPUs (Intel Xeon).", "Together these used 4.3 vCPU-hours."]}}